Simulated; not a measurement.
{"formula": "NiCoTe2", "space_group": "Ibam", "property": "band gap", "method": {"name": "HSE06, without phonons or spin–orbit coupling", "program": "dft", "known_error": "In our tests HSE06 left no gap in two magnets that are measured to have one of about 1 eV or more."}, "notes": ["The calculation keeps the crystal's symmetry, so it could miss a gap that needs orbitals or charges to order, or atoms to pair.", "The remaining notes are on the crystal's structure and ground state.", "r²SCAN+rVV10 can give a metal moments that are too large, or that the real one lacks, and can choose the wrong order.", "r²SCAN puts the magnetic metals Cr, Fe and Co too low in energy beside many of their compounds, so this crystal's energy above the hull may be too high."], "caution": "The crystal's structure or ground state is in some doubt; see the notes after the results.", "structure": {"cell": {"a": 5.351, "b": 12.343, "c": 5.203}, "sites": [["Ni", "4a", 0, 0, 0.25], ["Co", "4b", 0.5, 0, 0.25], ["Te", "8j", 0.2521, 0.3633, 0]], "relaxed_in": "r²SCAN+rVV10", "starting_structure": "a calculated one from the Alexandria database"}, "values": {"band_gap_eV": 0.0}, "ground_state": {"method": "r²SCAN+rVV10", "program": "dft", "energy_above_hull_meV_per_atom": 113, "band_gap_eV": 0.0, "band_gap_with_spin_orbit_eV": 0.0, "magnetic_order": "antiferromagnetic"}, "notes_on_the_results": {"notes": ["The remaining notes are on the crystal's structure and ground state.", "Another structure of this formula, one from the Materials Project in space group P-3m1, lies 10 meV per atom below the crystal.", "Against the structure on which the magnetic orders were first compared, the lowest one's relaxation strains the crystal by up to 3.0%."]}, "run_times": {"this_property": ["HSE06 single point with band energies, 2 runs (16 atoms, 75 k-points, bands at 14 k-points, spin-polarised): 1.9 to 4.2 min each on 32 vCPUs (AMD EPYC).", "PBEsol+U single point (16 atoms, 8 k-points, spin-polarised): 18 s on 4 vCPUs (AMD EPYC).", "PBEsol+U search for the lowest filling of the orbitals (16 atoms, 8 k-points, spin-polarised, light settings): 12 min on 4 vCPUs (AMD EPYC).", "PBEsol+U single point, 2 runs (16 atoms, 8 k-points, spin-polarised): 14 to 30 s each on 4 vCPUs (AMD EPYC).", "Together these used 4.1 vCPU-hours."]}}